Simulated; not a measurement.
{"formula": "BiAlV2O8", "space_group": "P-3m1", "property": "spin–orbit splittings at the band edges", "method": {"name": "r²SCAN with spin–orbit coupling", "program": "dft", "known_error": "In our tests on 11 semiconductors with no atom heavier than tellurium, r²SCAN's split-off energies were typically 5% under the measured ones (in Carrier and Wei, arXiv:cond-mat/0403409), while its gaps are usually too narrow, and its spin splittings have had only one test against measurement (Sakano et al., arXiv:1205.3005)."}, "notes": ["The bands, and so the gap, were made self-consistent with spin–orbit coupling, with no atom moved.", "The crystal has an inversion, which with time reversal keeps every level twofold, so no band's spins are split.", "The remaining notes are on the crystal's structure and ground state.", "With spin–orbit coupling a gap in r²SCAN is usually too narrow, so it needn't be nearer the real one than the gap without."], "structure": {"cell": {"a": 5.452, "c": 6.202}, "sites": [["Bi", "1a", 0, 0, 0], ["Al", "1b", 0, 0, 0.5], ["V", "2d", "1/3", "2/3", 0.232], ["O", "2d", "1/3", "2/3", 0.969], ["O", "6i", 0.1564, 0.8436, 0.3095]], "relaxed_in": "r²SCAN", "starting_structure": "a calculated one from the Alexandria database"}, "values": {"r²SCAN_gap_without_the_coupling_eV": 2.97, "r²SCAN_gap_with_the_coupling_eV": 2.41, "valence_top_at": "H", "conduction_bottom_at": "A", "valence_spin_splitting_meV": 0, "valence_spin_splitting_coefficient_α_eV_Å": 0, "conduction_spin_splitting_meV": 0, "conduction_spin_splitting_coefficient_α_eV_Å": 0}, "ground_state": {"method": "r²SCAN", "program": "dft", "energy_above_hull_meV_per_atom": 74, "magnetic_order": "none"}, "notes_on_the_results": {"notes": ["Without the coupling, neither edge is a threefold level that lies clear of the other bands, so no split-off energy is given.", "The remaining notes are on the crystal's structure and ground state.", "Without spin–orbit coupling, a wide gap in r²SCAN of an oxide of Bi is typically within about 10% of the measured edge of absorption."]}, "run_times": {"this_property": ["r²SCAN+SOC single point with band energies (12 atoms, 72 k-points, with a search for the band edges over many further k-points): 8 s on 16 vCPUs (AMD EPYC)."]}}